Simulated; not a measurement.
{"material": "amorphous Zn₀.₈Zr₀.₂O₁.₂ on GaN", "family": "amorphous insulators on GaN and silicon carbide", "design": {"channel": "GaN", "host": "Zn", "guest": "Zr", "share": 0.2, "nitrogen": 0}, "what": "one cell of amorphous Zn₀.₈Zr₀.₂O₁.₂", "formula": "Zn48Zr12O72", "method": "Quenched from the melt with the learned potential PET-MAD, which also gave the vibrations, and relaxed with its cell in r²SCAN (our DFT code). The gap with vibrations is from one snapshot, so its difference from the gap at rest is noisy. A gap is at Γ. It passes over one filled level for every 20 anions, and up to as many empty ones that are spread over fewer than ten atoms. The optical permittivity is from r²SCAN in VASP.", "check_against_measurements": {"summary": "Barriers for holes were compared with 18 photoemission values from three groups, mostly of simple oxides on GaN. A change of insulator within one group's values was 0.63 eV off, against 1.03 eV for predicting no change, but among the metal oxides alone it was hardly better than predicting no change. Barriers for electrons failed the same check (1.6 eV off, no better than no change), and oxynitrides, the interface's own dipole and the other properties are unchecked.", "properties": {"barrier for holes": {"bar": "missed, with an error in a change of 0.63 eV, where 0.5 was allowed and predicting no change gives 1.03", "least_change_taken_as_resolved": "0.65 eV"}}, "failed": {"barrier for electrons": "an error in a change of 1.63 eV, against a bar of 0.50 and 1.60 for predicting no change"}}, "known_limit": "Against 12 measured cases on GaN and SiC, ten of this method's conduction edges were within about 0.8 eV, as often high as low. MgO's was about 3 eV too low, and that of an oxide of Al and Ti 1.5 eV too high. So a change in the barrier for electrons between insulators was no better than predicting none.", "caveats": ["By our own rule, a cell is partly crystallised if its cations' strongest Bragg peak is over half a perfect crystal's. Glassy ones have 0.15 to 0.4 of it, and some lie between.", "The hybrid's gaps of these glasses can miss those of real films by about 2 eV either way. Silica's is 9.9 eV against a measured 8.9 (Afanas'ev and Stesmans, 2000), and MgO's barriers on GaN are 2.3 eV for holes and 0.1 for electrons, against a measured 1.2 and 2.8 (Supardan and colleagues, 2019)."], "quench_ps": 15.6, "partly_crystallised": false, "density_g_cm3": 5.276, "optical_permittivity_zz": 4.038, "gap_ev": {"r2scan": 2.134, "hse06": 3.323, "dielectric_dependent_pbe0": 4.03, "dielectric_dependent_pbe0_with_vibrations": 3.693}, "cations": {"Zn": {"anions_around": 4.021, "median_bond_angstrom": 1.988}, "Zr": {"anions_around": 6.083, "median_bond_angstrom": 2.106}}, "largest_force_left_ev_angstrom": 0.024, "structure_from_learned_potential": {"lattice_angstrom": [[11.94, 0.0, 0.0], [0.0, 11.94, 0.0], [0.0, 0.0, 11.94]], "sites_fractional": [["Zn", 0.8789, 0.1908, 0.1539], ["Zn", 0.3303, 0.7486, 0.0662], ["O", 0.2374, 0.3043, 0.8709], ["O", 0.3941, 0.43, 0.7043], ["O", 0.9559, 0.1539, 0.0143], ["O", 0.5361, 0.0447, 0.2541], ["Zr", 0.9585, 0.3189, 0.6535], ["Zn", 0.6693, 0.1965, 0.0141], ["Zn", 0.413, 0.2944, 0.6053], ["O", 0.1227, 0.0763, 0.8137], ["O", 0.05, 0.1879, 0.5628], ["Zn", 0.7598, 0.8176, 0.4536], ["O", 0.8378, 0.1125, 0.3043], ["Zn", 0.2848, 0.3265, 0.0274], ["O", 0.2933, 0.1795, 0.6217], ["O", 0.5026, 0.847, 0.1624], ["Zn", 0.8662, 0.5314, 0.5313], ["O", 0.8984, 0.3559, 0.485], ["Zn", 0.7111, 0.4128, 0.9257], ["O", 0.9314, 0.9308, 0.6556], ["O", 0.7338, 0.251, 0.8818], ["O", 0.8474, 0.9365, 0.904], ["O", 0.5113, 0.5039, 0.4665], ["Zn", 0.6947, 0.4903, 0.166], ["O", 0.4503, 0.6549, 0.0252], ["O", 0.3182, 0.5724, 0.3459], ["O", 0.6505, 0.8472, 0.5657], ["Zn", 0.6039, 0.2081, 0.4719], ["Zn", 0.2343, 0.433, 0.7587], ["O", 0.7436, 0.0863, 0.1027], ["Zr", 0.5108, 0.0644, 0.8291], ["Zr", 0.225, 0.9478, 0.8967], ["Zn", 0.2662, 0.1817, 0.777], ["O", 0.4241, 0.2957, 0.2575], ["O", 0.6751, 0.0538, 0.7677], ["Zn", 0.5397, 0.3891, 0.3471], ["Zr", 0.4581, 0.9972, 0.0871], ["Zn", 0.8863, 0.21, 0.8773], ["Zn", 0.4845, 0.6134, 0.34], ["Zr", 0.1835, 0.278, 0.4858], ["O", 0.8746, 0.7256, 0.5039], ["O", 0.0373, 0.4626, 0.0582], ["Zn", 0.8248, 0.9985, 0.7573], ["Zn", 0.9194, 0.7682, 0.6565], ["O", 0.1635, 0.228, 0.0902], ["Zn", 0.3418, 0.5201, 0.5073], ["Zn", 0.953, 0.9907, 0.0108], ["Zn", 0.5071, 0.2965, 0.1127], ["O", 0.5612, 0.9513, 0.9507], ["Zn", 0.2876, 0.4195, 0.2856], ["O", 0.9195, 0.8772, 0.1367], ["Zn", 0.8026, 0.7607, 0.1755], ["O", 0.5765, 0.3221, 0.593], ["O", 0.0069, 0.3097, 0.8272], ["Zn", 0.9145, 0.5702, 0.0606], ["O", 0.4355, 0.3838, 0.9959], ["O", 0.1482, 0.5342, 0.8562], ["O", 0.3301, 0.3599, 0.4726], ["O", 0.6144, 0.4601, 0.8011], ["O", 0.343, 0.0645, 0.8602], ["O", 0.1406, 0.3538, 0.3327], ["Zn", 0.0674, 0.3411, 0.1636], ["O", 0.797, 0.3485, 0.6929], ["Zn", 0.9911, 0.4219, 0.3592], ["Zn", 0.6771, 0.7194, 0.6724], ["Zn", 0.2014, 0.6779, 0.3224], ["Zn", 0.176, 0.5441, 0.0249], ["Zn", 0.4739, 0.3778, 0.842], ["O", 0.3431, 0.8994, 0.0047], ["O", 0.1146, 0.9545, 0.0288], ["Zr", 0.6844, 0.2318, 0.7068], ["Zn", 0.381, 0.836, 0.2921], ["O", 0.9199, 0.3248, 0.2392], ["O", 0.0621, 0.7045, 0.6877], ["O", 0.0791, 0.9765, 0.2614], ["O", 0.338, 0.96, 0.385], ["O", 0.9765, 0.7141, 0.9861], ["Zr", 0.3474, 0.0208, 0.5518], ["Zn", 0.5723, 0.7446, 0.0409], ["O", 0.275, 0.4641, 0.1264], ["O", 0.5264, 0.6629, 0.6507], ["O", 0.3569, 0.8474, 0.5819], ["Zr", 0.2053, 0.7781, 0.6118], ["Zn", 0.0914, 0.5511, 0.6046], ["Zn", 0.8125, 0.54, 0.757], ["Zr", 0.5687, 0.4995, 0.6386], ["O", 0.2414, 0.1425, 0.4027], ["O", 0.6641, 0.3585, 0.079], ["O", 0.2476, 0.6167, 0.5909], ["Zr", 0.0457, 0.0525, 0.6626], ["Zn", 0.7164, 0.955, 0.0031], ["O", 0.7582, 0.8639, 0.3024], ["O", 0.1736, 0.9702, 0.5771], ["Zn", 0.996, 0.7057, 0.4024], ["O", 0.4744, 0.0123, 0.67], ["Zn", 0.6795, 0.1185, 0.2555], ["O", 0.2059, 0.8284, 0.7874], ["O", 0.4649, 0.1256, 0.4682], ["Zn", 0.0994, 0.2204, 0.9341], ["Zr", 0.0792, 0.7977, 0.1224], ["O", 0.1365, 0.3837, 0.6219], ["O", 0.7191, 0.7897, 0.0347], ["O", 0.805, 0.7162, 0.7661], ["Zn", 0.1614, 0.0732, 0.1554], ["O", 0.0116, 0.5507, 0.4514], ["Zn", 0.8289, 0.2592, 0.3793], ["O", 0.8447, 0.5058, 0.9151], ["Zn", 0.0034, 0.4595, 0.884], ["Zn", 0.8401, 0.7675, 0.9166], ["O", 0.5064, 0.7685, 0.3776], ["O", 0.902, 0.1471, 0.7231], ["Zn", 0.5999, 0.8824, 0.2871], ["Zr", 0.3856, 0.1334, 0.3159], ["O", 0.1824, 0.7084, 0.0114], ["O", 0.5435, 0.5111, 0.2265], ["O", 0.0462, 0.6946, 0.2488], ["O", 0.8053, 0.5994, 0.1748], ["O", 0.5125, 0.1514, 0.0263], ["O", 0.6625, 0.2727, 0.3361], ["O", 0.5231, 0.2261, 0.7889], ["O", 0.7075, 0.1311, 0.5644], ["Zn", 0.91, 0.9757, 0.2663], ["Zn", 0.4331, 0.5159, 0.0968], ["O", 0.2512, 0.7906, 0.2095], ["Zn", 0.1046, 0.6952, 0.8529], ["Zn", 0.4933, 0.7765, 0.5416], ["O", 0.1432, 0.7829, 0.4461], ["O", 0.9526, 0.4951, 0.6792], ["Zn", 0.629, 0.9986, 0.6091], ["O", 0.7264, 0.5585, 0.6067], ["Zn", 0.1703, 0.9384, 0.3871], ["O", 0.3245, 0.0681, 0.1695]]}, "structure_after_r2scan": {"lattice_angstrom": [[12.237, -0.077, 0.01], [-0.077, 11.885, -0.125], [0.01, -0.125, 11.655]], "sites_fractional": [["Zn", 0.8758, 0.1886, 0.1525], ["Zn", 0.3305, 0.7508, 0.0622], ["O", 0.2354, 0.3066, 0.8699], ["O", 0.3924, 0.4257, 0.6985], ["O", 0.9567, 0.152, 0.0146], ["O", 0.5349, 0.0464, 0.2599], ["Zr", 0.958, 0.3144, 0.6532], ["Zn", 0.6689, 0.1987, 0.0156], ["Zn", 0.4123, 0.2901, 0.5909], ["O", 0.1258, 0.0795, 0.8157], ["O", 0.0489, 0.1834, 0.5567], ["Zn", 0.7605, 0.8107, 0.4514], ["O", 0.8376, 0.112, 0.3071], ["Zn", 0.2824, 0.3293, 0.0289], ["O", 0.2866, 0.1778, 0.6139], ["O", 0.4967, 0.8438, 0.1655], ["Zn", 0.8675, 0.5307, 0.5318], ["O", 0.8995, 0.3569, 0.4847], ["Zn", 0.7137, 0.4142, 0.9268], ["O", 0.9335, 0.93, 0.6521], ["O", 0.7373, 0.2518, 0.883], ["O", 0.8492, 0.9353, 0.9037], ["O", 0.508, 0.5025, 0.4671], ["Zn", 0.6903, 0.4998, 0.1646], ["O", 0.4481, 0.6585, 0.0149], ["O", 0.3177, 0.5766, 0.3516], ["O", 0.6545, 0.8404, 0.5691], ["Zn", 0.6018, 0.205, 0.4683], ["Zn", 0.2352, 0.4347, 0.756], ["O", 0.7414, 0.0876, 0.101], ["Zr", 0.5146, 0.0587, 0.8293], ["Zr", 0.2272, 0.9518, 0.8966], ["Zn", 0.268, 0.1843, 0.7749], ["O", 0.4284, 0.296, 0.2538], ["O", 0.6787, 0.0564, 0.7704], ["Zn", 0.5418, 0.3903, 0.3409], ["Zr", 0.4612, 0.9948, 0.0915], ["Zn", 0.8856, 0.2123, 0.8801], ["Zn", 0.4794, 0.6152, 0.3432], ["Zr", 0.1786, 0.2752, 0.4796], ["O", 0.8739, 0.722, 0.4995], ["O", 0.0381, 0.4673, 0.0616], ["Zn", 0.8269, 0.0014, 0.7558], ["Zn", 0.9211, 0.7672, 0.6562], ["O", 0.1642, 0.2282, 0.0907], ["Zn", 0.3418, 0.5168, 0.5145], ["Zn", 0.9582, 0.9879, 0.0094], ["Zn", 0.506, 0.2961, 0.1067], ["O", 0.5621, 0.9409, 0.9505], ["Zn", 0.2841, 0.4234, 0.2883], ["O", 0.9219, 0.878, 0.143], ["Zn", 0.7983, 0.7674, 0.1752], ["O", 0.5761, 0.322, 0.5913], ["O", 0.0059, 0.3104, 0.831], ["Zn", 0.9172, 0.5719, 0.0692], ["O", 0.4315, 0.3817, 0.9942], ["O", 0.1482, 0.5351, 0.8555], ["O", 0.3239, 0.3583, 0.4631], ["O", 0.6143, 0.4484, 0.7999], ["O", 0.3465, 0.056, 0.8327], ["O", 0.1363, 0.359, 0.3297], ["Zn", 0.0661, 0.3407, 0.1614], ["O", 0.7995, 0.3437, 0.6915], ["Zn", 0.9906, 0.4225, 0.3579], ["Zn", 0.6811, 0.717, 0.6769], ["Zn", 0.2019, 0.676, 0.3195], ["Zn", 0.1753, 0.5473, 0.0278], ["Zn", 0.471, 0.3734, 0.8374], ["O", 0.3461, 0.9032, 0.0001], ["O", 0.1163, 0.9577, 0.0307], ["Zr", 0.6805, 0.2355, 0.7078], ["Zn", 0.3767, 0.8363, 0.3003], ["O", 0.9188, 0.3257, 0.2353], ["O", 0.0599, 0.704, 0.6866], ["O", 0.0846, 0.9713, 0.2652], ["O", 0.3398, 0.9672, 0.3942], ["O", 0.9789, 0.716, 0.9883], ["Zr", 0.3527, 0.017, 0.5637], ["Zn", 0.567, 0.7546, 0.0283], ["O", 0.277, 0.4703, 0.1268], ["O", 0.5319, 0.6617, 0.6623], ["O", 0.3543, 0.8426, 0.5913], ["Zr", 0.2041, 0.7727, 0.6134], ["Zn", 0.0894, 0.5477, 0.6076], ["Zn", 0.8156, 0.5384, 0.7579], ["Zr", 0.5718, 0.4983, 0.6376], ["O", 0.2291, 0.1484, 0.3733], ["O", 0.6588, 0.362, 0.0793], ["O", 0.2463, 0.6108, 0.6002], ["Zr", 0.0476, 0.0509, 0.6615], ["Zn", 0.7173, 0.954, 0.9988], ["O", 0.7444, 0.8651, 0.3032], ["O", 0.1767, 0.9694, 0.5776], ["Zn", 0.9981, 0.7053, 0.402], ["O", 0.4891, 0.0041, 0.6618], ["Zn", 0.6814, 0.1097, 0.258], ["O", 0.1989, 0.8297, 0.79], ["O", 0.4551, 0.1415, 0.4768], ["Zn", 0.0983, 0.2187, 0.9321], ["Zr", 0.0815, 0.8017, 0.1269], ["O", 0.1327, 0.3814, 0.6197], ["O", 0.7163, 0.7886, 0.0312], ["O", 0.8089, 0.7131, 0.7663], ["Zn", 0.1672, 0.0777, 0.1655], ["O", 0.0111, 0.5519, 0.454], ["Zn", 0.8238, 0.2647, 0.3765], ["O", 0.8451, 0.5066, 0.9194], ["Zn", 0.0035, 0.4639, 0.8832], ["Zn", 0.8428, 0.765, 0.9209], ["O", 0.4977, 0.7711, 0.3874], ["O", 0.9103, 0.145, 0.7234], ["Zn", 0.591, 0.878, 0.295], ["Zr", 0.3827, 0.1399, 0.3176], ["O", 0.1819, 0.7125, 0.0131], ["O", 0.5417, 0.5172, 0.2242], ["O", 0.0505, 0.6899, 0.2467], ["O", 0.804, 0.6041, 0.1787], ["O", 0.5158, 0.1453, 0.0199], ["O", 0.6628, 0.2728, 0.334], ["O", 0.5242, 0.2207, 0.7896], ["O", 0.7065, 0.1327, 0.5611], ["Zn", 0.9226, 0.9851, 0.2702], ["Zn", 0.4327, 0.5207, 0.0908], ["O", 0.2525, 0.7936, 0.2111], ["Zn", 0.102, 0.6954, 0.8553], ["Zn", 0.4929, 0.7777, 0.5578], ["O", 0.1444, 0.7807, 0.4469], ["O", 0.9536, 0.4917, 0.6848], ["Zn", 0.6416, 0.995, 0.6059], ["O", 0.7273, 0.5535, 0.6058], ["Zn", 0.1718, 0.9434, 0.3976], ["O", 0.3289, 0.0688, 0.1659]]}, "run_times": ["r²SCAN and HSE06 on the channel's crystal in our DFT code (4 atoms): 11 s on 16 vCPUs (Intel Xeon).", "melt, quench and vibrations of the glass with PET-MAD, 6 runs (132 atoms): 3,112 to 4,442 s each on 4 vCPUs (AMD EPYC).", "r²SCAN relaxation of the glass in our DFT code, 6 runs (132 atoms): 168 to 598 s each on 16 vCPUs (AMD EPYC).", "levels of the glass in our DFT code, once with HSE06 and twice with dielectric-dependent PBE0, 6 runs (132 atoms): 470 to 1,193 s each on 16 vCPUs (AMD EPYC, Intel Xeon).", "melt and quench of the insulator on the channel with PET-MAD, 10 runs (309 atoms): 808 to 10,649 s each on 16 vCPUs (AMD EPYC, Intel Xeon).", "r²SCAN relaxation of the stack in our DFT code, 10 runs (399 atoms): 396 to 1,175 s each on 16 vCPUs (AMD EPYC, Intel Xeon)."]}